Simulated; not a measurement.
{"formula": "Ag2RhF6", "space_group": "P4_2/mnm", "property": "vacancy", "of": {"defect": "Rh vacancy", "charge": 0}, "method": {"name": "r²SCAN supercell, relaxed in a fixed cell", "program": "dft", "known_error": "In 25 pure metals the vacancy's energy was 0.3 eV from the measured one on average and up to 1.1 eV off; no alloy or metallic compound was checked, and of magnetic compounds only two oxides, whose O vacancies were 0.3 and 0.9 eV too high."}, "notes": ["It is in a ferromagnetic supercell of 72 atoms that repeats every 10.1 Å.", "In the compound the chemical potential of Rh is at most its element's, and wherever it is lower, the vacancy costs less by as much.", "The remaining notes are on the crystal's structure and ground state.", "Without a U, r²SCAN can turn an insulating oxide or halide with moments into a metal.", "r²SCAN can give a metal moments that are too large, or that the real one lacks, and can choose the wrong order."], "caution": "Some of these results are doubtful; see the notes after them.", "structure": {"cell": {"a": 5.062, "c": 10.425}, "sites": [["Ag", "4e", 0, 0, 0.3369], ["Rh", "2a", 0, 0, 0], ["F", "4f", 0.2708, 0.2708, 0], ["F", "8j", 0.3196, 0.3196, 0.3592]], "relaxed_in": "r²SCAN", "starting_structure": "a calculated one from the Open Quantum Materials Database"}, "values": {"formation_energy_with_its_atom_put_in_its_element_eV": 4.76, "the_same_with_no_atom_moved_eV": 8.59, "element_as": "fcc Rh (space group Fm-3m)", "change_of_net_moment_muB": -1.0}, "ground_state": {"method": "r²SCAN", "program": "dft", "energy_above_hull_meV_per_atom": 0, "magnetic_order": "ferromagnetic"}, "notes_on_the_results": {"notes": ["Relaxing moves the nearest atoms: 6 F by 0.54 to 0.68 Å outwards. The distances that shorten by 0.4 Å or more, to under 3.6 Å, are 2 F–F from 3.28 to 2.75 Å, 8 F–F from 3.48 to 2.89 Å and 4 F–F from 3.76 to 3.07 Å.", "A learned potential (PET-OMat) finds the crystal itself ready to distort, which may be its own error, so DFT started from the undistorted crystal. Other minima weren't looked for, and one may be lower.", "The remaining notes are on the crystal's structure and ground state.", "The ground state leaves out spin–orbit coupling, which is strong on Rh, and can change or remove the moments, and with them the order and any gap."]}, "run_times": {"this_property": ["The learned potential PET-OMat, relaxations of a supercell with a vacancy (71 atoms, 1 defect position): 95 s on 16 vCPUs (AMD EPYC).", "r²SCAN relaxation in a fixed cell, 2 runs (3×3×3 k-mesh, spin-polarised): 74 s (72 atoms, 6 steps) and 2.0 min (71 atoms, 10 steps) on 16 vCPUs (AMD EPYC).", "r²SCAN single point, 3 runs (spin-polarised): from 40 s (71 atoms, 3×3×3 k-mesh) to 2.5 min (71 atoms, 128 k-points) on 16 vCPUs, summing to 3.9 min.", "r²SCAN single point (18 atoms, 108 k-points, spin-polarised): 43 s on 4 vCPUs (AMD EPYC).", "Together these used 2.4 vCPU-hours.", "Its runs, timed or not, include those on the perfect crystal, but not any shared ones behind its element's energy."]}}